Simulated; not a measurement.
{"formula": "NiIn2S4", "space_group": "Imma", "property": "orbital make-up of the electronic states", "method": {"name": "r²SCAN, with Löwdin's projections of the states", "program": "our DFT code", "known_error": "In our tests on 61 crystals, our DFT code and VASP agreed within 0.05 eV on a centre and 1 point on a share nine times in ten, but another choice of orbitals often changes a share by 10 to 60% of itself, and typically moves a centre by 0.1 eV, or by 0.3 for an early metal's d and 0.7 for a metal's p."}, "notes": ["Our DFT code projects the states on free atoms' orbitals, made orthogonal by Löwdin's method, and our own script averages over energy, so counts and shares are approximate.", "A shell's centre is the mean energy of the middle 80% of its filled states, over all its element's atoms, and its marks are the means around their 10% and 90% points. Its count includes its share of the bonds, so a formally empty shell has one too.", "Energies are from the valence-band top, and states are counted down to −12 eV, or −17 for In 5s, In 5p and S 3p. A shell may have gaps between its marks, so its centre is a mean and needn't be a level. Weight in a distant band can pull a mark far out, and the centre too.", "The shares of the highest filled and the lowest empty state are means over any states that are degenerate with them. Those within 0.3 eV can differ, since a flatter band nearby can outweigh that state.", "The rest of the states lies in shells that aren't named, such as most elements' outer s, or in no orbital, as between the atoms. Most metals' empty p shells aren't projected on, so their neighbours' counts and shares take in part of that weight.", "These states are calculated without spin–orbit coupling, which would split In 5p.", "The remaining notes are on the crystal's structure and ground state.", "r²SCAN can choose the wrong magnetic order, or give one to a crystal that really has none."], "caution": "The crystal's structure or ground state is in some doubt; see the notes after the results.", "values": {"filled_shells": {"Ni 3d": {"electrons_per_atom": 8.5, "centre_eV": -2.22, "lower_mark_eV": -4.2, "upper_mark_eV": -0.9}, "In 5s": {"electrons_per_atom": 0.9, "centre_eV": -6.5, "lower_mark_eV": -13.1, "upper_mark_eV": -3.1}, "In 5p": {"electrons_per_atom": 1.5, "centre_eV": null, "lower_mark_eV": null, "upper_mark_eV": -1.6}, "S 3p": {"electrons_per_atom": 4.7, "centre_eV": -2.78, "lower_mark_eV": -5.5, "upper_mark_eV": -0.8}}, "shares_within_0.3_eV_of_the_valence_band_top_percent": {"S 3p": 72, "Ni 3d": 21, "In 5p": 2, "In 5s": 1, "the rest": 4}, "shares_within_0.3_eV_of_the_conduction_band_bottom_percent": {"Ni 3d": 58, "S 3p": 19, "In 5s": 9, "In 5p": 6, "the rest": 8}, "shares_of_the_highest_filled_state_percent": {"S 3p": 73, "Ni 3d": 20, "In 5p": 2, "In 5s": 1, "the rest": 3}, "shares_of_the_lowest_empty_state_percent": {"In 5s": 53, "S 3p": 13, "Ni 3d": 3, "In 5p": 2, "the rest": 30}}, "structure": {"cell": {"a": 7.426, "b": 7.523, "c": 10.489}, "sites": [["Ni", "4c", 0.25, 0.25, 0.25], ["In", "4a", 0, 0, 0], ["In", "4e", 0, 0.25, 0.6332], ["S", "8h", 0, 0.0349, 0.2458], ["S", "8i", 0.2407, 0.25, 0.018]], "relaxed_in": "r²SCAN", "starting_structure": "a calculated one from the Materials Project"}, "ground_state": {"method": "r²SCAN", "program": "our DFT code", "energy_above_hull_meV_per_atom": 0, "magnetic_order": "antiferromagnetic"}, "notes_on_the_results": {"notes": ["Part of In 5p lies far down, among the s bands, which pull its lower mark down to −13.2 eV, and can pull its centre too, which comes out at −6.27 eV, so neither is given as a value.", "The remaining notes are on the crystal's structure and ground state.", "Without a U, the gap in r²SCAN of a compound with moments on an open d shell can be several times too narrow."]}, "run_times": {"this_property": ["Our DFT code, r²SCAN single point with density of states (28 atoms, 48 k-points, 384-point k-mesh for the density of states, spin-polarised): 87 s on 16 vCPUs (AMD EPYC)."]}}